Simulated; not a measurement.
{"formula": "LiCaGaF6", "space_group": "P-31c", "property": "spin–orbit splittings at the band edges", "method": {"name": "r²SCAN with spin–orbit coupling", "program": "dft", "known_error": "In our tests on 11 semiconductors with no atom heavier than tellurium, r²SCAN's split-off energies were typically 5% under the measured ones (in Carrier and Wei, arXiv:cond-mat/0403409), while its gaps are usually too narrow, and its spin splittings have had only one test against measurement (Sakano et al., arXiv:1205.3005)."}, "notes": ["The bands, and so the gap, were made self-consistent with spin–orbit coupling, with no atom moved.", "The crystal has an inversion, which with time reversal keeps every level twofold, so no band's spins are split.", "Coordinates of k are in the reciprocal axes of the conventional cell.", "The remaining notes are on the crystal's structure and ground state.", "The gap of a halide in r²SCAN is typically 25 to 35% too narrow, by our tests."], "values": {"r²SCAN_gap_without_the_coupling_eV": 7.68, "r²SCAN_gap_with_the_coupling_eV": 7.68, "valence_top_at": "near k = (0.25, 0.21, 0.04)", "conduction_bottom_at": "Γ", "valence_spin_splitting_meV": 0, "valence_spin_splitting_coefficient_α_eV_Å": 0, "conduction_spin_splitting_meV": 0, "conduction_spin_splitting_coefficient_α_eV_Å": 0}, "structure": {"cell": {"a": 5.065, "c": 9.771}, "sites": [["Li", "2c", "1/3", "2/3", 0.25], ["Ca", "2b", 0, 0, 0], ["Ga", "2d", "2/3", "1/3", 0.25], ["F", "12i", 0.017, 0.3665, 0.6407]], "relaxed_in": "r²SCAN", "starting_structure": "a calculated one from the Materials Project"}, "ground_state": {"method": "r²SCAN", "program": "dft", "energy_above_hull_meV_per_atom": 0, "magnetic_order": "none"}, "notes_on_the_results": {"notes": ["Without the coupling, neither edge is a threefold level that lies clear of the other bands, so no split-off energy is given."]}, "run_times": {"this_property": ["r²SCAN+SOC single point with band energies (18 atoms, 48 k-points, with a search for the band edges over many further k-points): 11 s on 16 vCPUs (AMD EPYC)."]}}